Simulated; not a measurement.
{"formula": "ZrTi5Sn3", "space_group": "P6_3/mcm", "property": "altermagnetism and spin splitting", "method": {"name": "r²SCAN", "program": "dft", "known_error": "Its classing of a given order agreed with a second analysis for all 137 antiferromagnets in our tests, so it is as sure as the calculated order and structure."}, "notes": ["The values leave out spin–orbit coupling.", "The remaining notes are on the crystal's structure and ground state.", "r²SCAN can give a metal moments that are too large, or that the real one lacks, and can choose the wrong order."], "caution": "The crystal's structure or ground state is in some doubt; see the notes after the results.", "values": {"is_altermagnet": false, "largest_spin_moment_within_a_sphere_μB": 0.71}, "structure": {"cell": {"a": 8.298, "c": 5.711}, "sites": [["Zr", "2b", 0, 0, 0], ["Ti", "4d", "1/3", "2/3", 0], ["Ti", "6g", 0.3349, 0, 0.25], ["Sn", "6g", 0.663, 0, 0.25]], "relaxed_in": "r²SCAN", "starting_structure": "a calculated one from the Alexandria database"}, "ground_state": {"method": "r²SCAN", "program": "dft", "energy_above_hull_meV_per_atom": 34, "magnetic_order": "antiferromagnetic"}, "notes_on_the_results": {"notes": ["In the calculated order, spins are opposed in half of the Ti1–Ti1 pairs at 2.86 Å and in all of the Ti1–Ti2 pairs at 3.11 Å. An element's sites are numbered as they come in the structure. The real crystal's pattern can be another.", "It isn't an altermagnet, since a translation takes one spin's atoms to the other's, which makes the two spins' bands the same at every k-point. None of the orders that were searched is one.", "The remaining notes are on the crystal's structure and ground state.", "In its magnetic order, a distortion shifts atoms by up to 0.02 Å, which is averaged out in the structure that is given."]}}